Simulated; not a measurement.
{"property": "adsorption energy", "adsorbate": "GeH4", "adsorbate_name": "germane", "adsorbate_formula": "H4Ge", "surface": "bare Pt(111)", "series": ["Adsorption of the hydrides of Ge, As, Se and Br on bare Pt(111), changing the element", "Adsorption of the compounds MH4 on bare Pt(111), changing the central atom M", "Adsorption of GeH4 on the close-packed faces of bare metals, changing the metal"], "definition": "The energy of the slab with one adsorbate, less those of the relaxed clean slab and the free adsorbate, so that a negative one means binding. It has no zero-point, thermal or spin–orbit term.", "method": "Plane-wave PAW DFT, with a dipole correction and Gaussian smearing of 0.2 eV, extrapolated to none. r²SCAN+rVV10 relaxed the slabs at a cutoff of 570 eV with a Γ-centred 3×3 mesh. rev-vdW-DF2, vdW-DF2 and RPBE each relaxed the lowest structure and its references again, with no search of its own (so a looser form may be lower in it) and with the slab scaled to its own lattice, at 510 eV (570 for vdW-DF2). The free adsorbate is in a box, at Γ with 0.01 eV of smearing. The DFT code's cutoffs are the middle of a smooth edge, and its single points have its search for lower electronic states. The slab's runs have no spin.", "slab": "The slab was cut from the bulk crystal, with 4 atomic layers. The lowest 2 are held at the bulk's places. Its cell has 64 Pt, and one adsorbate on one side, which is 0.94 per nm².", "search": "The learned potential PET-MAD with D3 and another learned potential proposed poses from 208 starts and 48 further moves. DFT took a few steps in 7 trials, and went on to relax 2. The search was for the whole molecule, and didn't look for its reactions, whose products may lie much lower. Starts were put in contact, so a barrier may lie between the gas and a structure here.", "known_errors": "Against 21 measured energies of atoms, CH₃, CO and NO on late transition metals, most at a higher coverage than ours, r²SCAN+rVV10 failed our check. It missed them by 0.55 eV on average (23% of their mean), always binding too strongly, and changes between like cases by 0.14 eV (38%). The other methods' errors in the energies were 20% in rev-vdW-DF2, 8% in vdW-DF2 and 8% in RPBE. For CO and NO alone r²SCAN+rVV10's error was 51%, and it put CO on another site on 4 of 5 metals where it is measured on top. None of those adsorbates had Ge. Against the RPA on its own structures, on Cu, Ru, Mo and TiN, r²SCAN+rVV10 bound molecules more strongly by 0.42 eV on average (44%, in 38 cases), and atoms and radicals by 0.45 eV (12%, in 17). rev-vdW-DF2 did so by 21% and 13%. In 70 random cases, two searches that were at least as thorough as this one differed by over 0.05 eV in five (by up to 1.2 eV, or about 50%), and in a sixth only one of them found a minimum with the molecule whole. So a lower structure is missed in a few per cent or more. In 25 cases, 1.3 to 2 times the area moved the energy by 0.02 eV on average (1%), and 0.19 at most. On ten metallic faces two more held layers moved CO's and O's energies by 0.06 eV on average (2%), and by 0.13 at most.", "notes": ["The energies here count from the unsheared slab, with the crystal's own stacking."], "outcome": "No start stayed whole when DFT relaxed it, even one that began with no bond to the surface, so there is no value for the whole adsorbate. The rest is for the lowest product of those starts or of the same at other sites, which needn't be the lowest that there is.", "energy_of_that_product_eV": {"r²SCAN+rVV10": -3.71, "rev-vdW-DF2": -3.27, "vdW-DF2": -2.03, "RPBE": -2.54}, "agreement": "The 4 functionals agree on the sign. They span 1.68 eV, or 45% of r²SCAN+rVV10's value.", "in_r²SCAN+rVV10": {"geometry": {"about": "A bond here is a distance within 0.4 Å of the sum of two covalent radii, or 0.3 Å with H.", "binding": "It is split into GeH (bonded to the surface's Pt) and 3 × H (bonded to the surface's Pt). Within the adsorbate 3 Ge–H bonds opened.", "bonds_to_the_surface": {"adsorbate Ge (which had bonds to 4 H) to surface Pt": {"ang": [2.37, 2.37, 2.37], "bond_index_ICOBI": [0.61, 0.61, 0.61]}, "adsorbate H (which had bonds to 1 Ge) to surface Pt": {"ang": [1.83, 1.83, 1.83, 1.86, 1.86, 1.86, 1.86, 1.86, 1.86], "bond_index_ICOBI": [0.24, 0.24, 0.24, 0.22, 0.22, 0.22, 0.22, 0.22, 0.22]}}, "height_of_its_lowest_Ge_over_the_outermost_Pt_ang": 1.79, "its_most_changed_bonds_free_and_adsorbed_ang": {"Ge–H": [[1.52, 1.528]]}, "largest_move_in_the_slab_but_for_H_ang": {"Pt": 0.13}, "shortest_distance_to_its_periodic_images_ang": 5.44}, "rVV10's_term_within_the_whole_eV": -0.35, "bader_charges_e": {"net_on_the_adsorbate's_atoms": 0.61, "at_its_closest_bonds_before_and_after": {"adsorbate Ge (which had bonds to 4 H)": [1.32, 1.0], "adsorbate H (which had bonds to 1 Ge)": [-0.33, -0.05], "surface Pt": [-0.05, -0.18]}}, "dipole_of_the_free_adsorbate_debye": 0.0, "work_function_clean_and_covered_eV": [5.82, 5.16], "d_band_centre_of_the_clean_site_from_the_fermi_level_eV": {"Pt": -2.36}, "other_relaxed_structures": [{"binding": "It is split into GeH (bonded to the surface's Pt) and 3 × H (bonded to the surface's Pt). Within the adsorbate 3 Ge–H bonds opened.", "energy_from_the_same_zero_eV": -3.52}], "structure": {"about": "In Å, from the slab's nearest atom, with z along the outward normal.", "cell_ang": [[11.102, 0.0, 0.0], [-5.551, 9.615, 0.0], [0.0, 0.0, 24.0]], "adsorbate": ["Ge 0.00 -1.65 1.71", "H 0.00 1.62 0.84", "H 2.83 -3.28 0.84", "H -2.83 -3.28 0.84", "H 0.00 -1.65 3.23"], "nearest_atoms_of_the_slab": ["Pt 0.00 0.00 0.00", "Pt 1.42 -2.47 0.00", "Pt -1.43 -2.47 0.00", "Pt 4.21 -2.42 -0.07", "Pt -4.21 -2.42 -0.07", "Pt 1.43 2.39 -0.07", "Pt -2.78 -4.90 -0.07", "Pt -1.43 2.39 -0.07", "Pt 2.78 -4.90 -0.07", "Pt -5.55 -4.85 -0.14", "Pt 2.84 -0.01 -0.14", "Pt -2.84 -0.01 -0.14", "Pt 0.00 -4.92 -0.14", "Pt -4.16 -4.04 -2.40", "Pt 4.16 -4.04 -2.40", "Pt 0.00 3.15 -2.40", "Pt 1.37 0.75 -2.38", "Pt 2.76 -1.65 -2.38", "Pt -1.37 0.75 -2.38", "Pt -2.76 -1.65 -2.38", "Pt 1.39 -4.03 -2.38", "Pt -1.39 -4.03 -2.38"]}}, "as_the_other_functionals_relaxed_it": {"rev-vdW-DF2": {"lattice_longer_by_percent": 0.7, "bond_from_its_Ge_to_Pt_ang": 2.4}, "vdW-DF2": {"lattice_longer_by_percent": 4.9, "bond_from_its_Ge_to_Pt_ang": 2.45}, "RPBE": {"lattice_longer_by_percent": 1.7, "bond_from_its_Ge_to_Pt_ang": 2.41}}, "orbital_levels_from_the_vacuum_eV": {"about": "An empty level within 1.2 eV of the vacuum is left out.", "r²SCAN+rVV10": {"free_adsorbate": {"highest_filled": -8.66}}}, "runs_below": "They are those on the slab with its adsorbate, and any that ran out of memory. The references' had like inputs, and are left out with their warnings. The first steps were stopped after six on purpose, which the DFT code can call a failure.", "run_times": ["relaxations with a learned potential, and not DFT (69 atoms): 35 s on one shared H100.", "search for poses with the learned potential PET-MAD-S 1.6.0 and D3 (69 atoms): 520 s on 16 vCPUs (AMD EPYC).", "r²SCAN+rVV10 first steps from several poses in the DFT code, 2 runs (69 atoms): 739 to 1,385 s each on 8 vCPUs (AMD EPYC).", "r²SCAN+rVV10 relaxation, 2 runs (69 atoms): 713 to 918 s each on 8 vCPUs (AMD EPYC).", "r²SCAN+rVV10 single point, 2 runs (69 atoms): 339 to 668 s each on 8 vCPUs (AMD EPYC).", "rev-vdW-DF2 relaxation (69 atoms): 268 s on 8 vCPUs (Intel Xeon).", "rev-vdW-DF2 single point (69 atoms): 125 s on 8 vCPUs (Intel Xeon).", "vdW-DF2 relaxation (69 atoms): 263 s on 8 vCPUs (AMD EPYC).", "vdW-DF2 single point (69 atoms): 136 s on 8 vCPUs (Intel Xeon).", "RPBE relaxation (69 atoms): 225 s on 8 vCPUs (AMD EPYC).", "RPBE single point (69 atoms): 303 s on 8 vCPUs (Intel Xeon)."]}